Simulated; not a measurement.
{"formula": "Cu10Mn2Sb4S13", "space_group": "I-42m", "property": "Bader charges", "method": {"name": "r²SCAN, with Bader's analysis of the density", "program": "our DFT code", "known_error": "In our tests on over 100 crystals, our DFT code's and VASP's mean charges of an element differed by 0.01 e in the median, and by about 0.3 e at most, in perchlorates, where our DFT code's match a calculation with all the electrons."}, "notes": ["Sites are numbered by element in the order of the structure's list, and are given only where an element's atoms differ by 0.05 e or more.", "A Bader charge is not an oxidation state: in a salt it's usually smaller, and in an alloy it also counts how the atoms share the space.", "Our own script averages the atoms' charges, and gives any maximum of the density on a bond between two like atoms of a non-metal or metalloid to those atoms.", "The values leave out spin–orbit coupling.", "The remaining notes are on the crystal's structure and ground state.", "r²SCAN can choose the wrong magnetic order, or give one to a crystal that really has none."], "caution": "The crystal's structure or ground state is in some doubt; see the notes after the results.", "structure": {"cell": {"a": 10.282, "c": 10.609}, "sites": [["Cu", "4d", 0, 0.5, 0.25], ["Cu", "8f", 0.2226, 0, 0], ["Cu", "8g", 0.2558, 0, 0.5], ["Mn", "4e", 0, 0, 0.2252], ["Sb", "8i", 0.228, 0.228, 0.2394], ["S", "2a", 0, 0, 0], ["S", "8i", 0.1218, 0.1218, 0.6281], ["S", "16j", 0.1125, 0.3642, 0.8836]], "relaxed_in": "r²SCAN", "starting_structure": "a calculated one from the Materials Project"}, "values": {"mean_charges_e": {"Cu": 0.51, "Mn": 1.13, "Sb": 1.06, "S": -0.89}, "charges_of_unlike_sites_e": {"Cu1": 0.53, "Cu2": 0.46, "Cu3": 0.54, "S1": -1.16, "S2": -0.92, "S3": -0.84}, "mean_basin_volumes_Å3": {"Cu": 14.0, "Mn": 14.1, "Sb": 24.1, "S": 22.8}}, "ground_state": {"method": "r²SCAN", "program": "our DFT code", "energy_above_hull_meV_per_atom": 47, "magnetic_order": "antiferromagnetic"}, "notes_on_the_results": {"notes": ["The remaining notes are on the crystal's structure and ground state.", "Without a U, the gap in r²SCAN of a compound with moments on an open d shell can be several times too narrow."]}, "run_times": {"this_property": ["Our DFT code, r²SCAN single point with Bader charges (29 atoms, 72 k-points, spin-polarised): 1.9 min on 16 vCPUs (AMD EPYC)."]}}